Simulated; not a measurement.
{"material": "amorphous B₅₉P₂₃Al₁₈ oxide", "nominal_atomic_percent": {"Al": 6.59, "B": 21.61, "O": 63.37, "P": 8.42}, "how_its_cells_were_made": "The learned potential PET-MAD-S 1.6 cooled 6 melts of about 98 atoms (starting temperature 3400 to 4100 K) at 93 to 110 K/ps, with its pressure corrected to DFT's, to 45% of their starting temperature, and then to 300 K in a few ps. VASP, in r²SCAN+rVV10 without spin, then relaxed each glass's atoms and volume at 0 K. Springs kept the hot anions from pairing. So fast a quench leaves more disorder than a real glass has, and the composition may really crystallise or unmix.", "cell": "Number 2 of 6. One cell's values scatter about the glass's.", "atoms_in_the_cell": {"Al": 6, "B": 21, "O": 63, "P": 9}, "structure": {"method": "A learned potential's quench, last relaxed in r²SCAN+rVV10 by our DFT code.", "cubic_cell_side_angstrom": 10.895, "positions_angstrom": {"Al": [[2.34, 2.15, 1.79], [10.49, 8.56, 7.67], [10.55, 0.01, 1.83], [5.83, 9.63, 8.12], [10.64, 7.9, 1.75], [6.26, 9.99, 3.88]], "B": [[3.56, 0.3, 8.08], [7.54, 1.61, 3.54], [10.44, 10.82, 9.64], [6.51, 8.42, 10.57], [5.09, 5.68, 6.74], [3.72, 8.54, 2.67], [8.17, 9.05, 1.34], [8.18, 5.35, 9.29], [5.98, 8.38, 1.95], [10.27, 4.2, 4.6], [9.34, 3.94, 6.86], [1.93, 10.13, 2.07], [9.44, 0.4, 4.56], [6.86, 3.5, 2.01], [1.81, 8.19, 5.84], [6.8, 3.59, 10.56], [7.45, 5.44, 7.06], [4.84, 3.04, 0.78], [2.21, 6.67, 1.93], [3.46, 4.52, 8.25], [2.38, 2.33, 8.54]], "O": [[3.14, 4.92, 9.61], [1.13, 2.92, 8.94], [1.72, 6.8, 5.52], [10.61, 0.14, 0.03], [6.37, 5.94, 6.39], [10.31, 4.05, 5.95], [9.36, 10.62, 5.84], [3.36, 3.12, 8.12], [7.78, 8.83, 0.05], [4.12, 6.13, 5.8], [2.52, 1.0, 8.67], [1.59, 0.55, 1.91], [9.23, 5.71, 10.14], [1.62, 2.36, 5.83], [9.27, 6.76, 2.27], [0.41, 3.64, 3.9], [7.4, 9.28, 5.01], [0.92, 8.78, 6.57], [4.73, 10.89, 8.63], [0.94, 6.7, 2.25], [4.86, 8.85, 6.83], [0.79, 5.54, 10.16], [7.35, 4.33, 9.54], [2.48, 4.58, 4.83], [5.66, 7.98, 0.72], [10.02, 3.05, 10.45], [9.31, 4.95, 3.98], [7.18, 8.92, 2.33], [0.86, 9.32, 1.99], [5.49, 3.25, 10.46], [2.72, 5.94, 0.84], [5.45, 3.49, 1.93], [7.3, 10.23, 7.32], [8.96, 8.42, 6.78], [10.6, 6.98, 8.44], [1.02, 3.14, 1.14], [2.59, 2.59, 3.46], [8.07, 4.31, 6.6], [7.44, 2.88, 3.12], [6.1, 8.46, 9.33], [9.4, 9.34, 1.73], [3.21, 7.32, 2.65], [2.46, 7.42, 9.66], [3.67, 2.39, 0.78], [2.93, 8.82, 5.25], [7.52, 3.23, 0.75], [5.12, 8.61, 3.01], [10.2, 1.14, 8.78], [6.75, 0.57, 3.16], [9.86, 1.83, 1.81], [7.44, 5.1, 2.26], [10.42, 9.72, 8.9], [10.56, 7.67, 10.88], [3.22, 10.77, 6.77], [8.54, 1.42, 4.49], [7.99, 6.07, 8.15], [9.69, 3.47, 8.13], [9.84, 4.39, 1.61], [10.29, 0.01, 3.63], [2.35, 5.18, 7.32], [4.8, 10.41, 4.85], [4.74, 5.02, 7.83], [3.22, 9.75, 2.33]], "P": [[2.66, 5.66, 5.93], [4.0, 9.73, 5.93], [2.36, 6.07, 10.22], [8.23, 9.64, 6.25], [10.55, 2.58, 9.06], [10.52, 6.56, 9.88], [8.9, 5.33, 2.51], [10.41, 3.02, 1.11], [1.77, 3.13, 4.6]]}}, "density": {"method": "The volume that VASP's r²SCAN+rVV10 gave after the learned potential's quench.", "known_error": "It was 4% from the measured density (root mean square) in 45 oxide glasses and dense films.", "g_per_cm3": 2.15}, "thermal_conductivity": {"method": "Calculated by the harmonic theory of Allen and Feldman, in r²SCAN+rVV10 without spin, by our plane-wave PAW DFT code. That relaxed the cell's atoms again at its volume, to 0.003 eV/Å, and found its force constants by perturbation theory, at 500 eV and Γ. They were interpolated to 4×4×4 wavevectors, with the long-ranged forces of the Born charges. A mode's diffusivity sums its couplings to the others by the heat flux, and we gave that sum's delta function a Gaussian's standard deviation of 1.8 meV, which is four spacings of the lower half of the modes. The modes have Bose–Einstein statistics, and the structure is frozen at every temperature. Anharmonicity, the long free paths of sound waves, any electrons' heat and a film's interfaces are left out.", "known_error": "It usually reads low, and it failed its check on films. For about 55 bulk oxide glasses at room temperature, it gave a median 0.8 of the measured value, and 0.65 to 1.1 for eight in ten. About a quarter of those were measured as diffusivities, which we multiplied by our own heat capacities. For 19 oxide and nitride films the median was 0.8 too, but that range was 0.5 to 1.6, and it predicted the changes between one laboratory's films no better than assuming none. In–Zn and In–Ga–Zn oxides read 0.45 to 0.75, and no oxide of Hf or Zr could be checked. Other temperatures are nearly unchecked, and the cold values can be much lower still, as Si₃N₄'s was at 100 K.", "at_300_k_w_per_m_k": 0.627, "along_x_y_and_z_at_300_k_w_per_m_k": [0.764, 0.515, 0.602], "by_temperature_w_per_m_k": {"100 K": 0.307, "150 K": 0.418, "200 K": 0.505, "250 K": 0.573, "300 K": 0.627, "400 K": 0.707, "500 K": 0.763, "600 K": 0.802}}, "dielectric_response": {"method": "Perturbation theory in r²SCAN+rVV10 by our DFT code, on a shifted 2×2×2 mesh, with the ions' part from the harmonic modes at Γ. One soft mode can dominate that part in a cell.", "known_error": "These weren't themselves checked against measurements. In 356 oxide cells both constants were a median 2% above those of a method in VASP, whose static constant erred by about 25% against measured oxides. That one was 1.6 to 1.8 times too high for five of nine films with much La or Zr, and only 0.4 to 0.6 of the four highest measured constants, those of Nb₂O₅, SrTa₂O₆, LaLuO₃ and a bismuth borate.", "electronic_dielectric_constant": 2.21, "static_dielectric_constant": 4.3, "mean_born_charges_e": {"Al": 2.9, "B": 2.24, "O": -1.52, "P": 3.51}}, "run_times": ["r²SCAN+rVV10 relaxation, perturbation theory with a field and Allen–Feldman sums in our DFT code (99 atoms): 422 s on 16 vCPUs (AMD EPYC)."]}